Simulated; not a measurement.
{"series": "added X (5.1 per nm², or 3/4 for each (1×1) cell of the unreconstructed face), on bare Si(100), with buckled dimers (p(2×2))", "what_changes": "the halogen X", "about": "These values are gathered from the members' own records, and the series may have further members that aren't given here. A pair of members is compared in the methods that have both. The methods disagree on it if two put it in opposite orders, each by more than any stated margin, and it's otherwise too close to tell if one is within that margin. Signs are counted likewise. A percentage is null where the mean size is within the margin. Agreement between methods doesn't show that they're right.", "quantities": [{"quantity": "the mean energy of 1/2 X₂(g) → X(surface), in eV", "methods_and_checks": ["r²SCAN+rVV10, on the lowest structures that a search on learned potentials and DFT's relaxations found. A mean or a change counts from the starting surface. RPBE, rev-vdW-DF2 and HSE06 are single points on the r²SCAN+rVV10 structures and lattice, and of those only rev-vdW-DF2 has dispersion. The cell keeps the untreated lattice, so a modified layer can be strained. Energies have no zero-point, thermal or spin–orbit terms, and none is a barrier. Against measurements, r²SCAN+rVV10 overbound atoms on metals by a mean 12% of their bonds (28% for halogens), where RPBE erred by 5%, and its shifts of levels were off by 38%. Both missed our marks. No binding energy was checked on a semiconductor."], "members": [{"member": "F", "note": "The added atoms lie on the surface, and break none of its back bonds.", "r²SCAN+rVV10": -4.87, "RPBE": -4.38, "rev-vdW-DF2": -4.59, "HSE06": -4.78}, {"member": "Cl", "note": "The added atoms lie on the surface, and break none of its back bonds.", "r²SCAN+rVV10": -2.84, "RPBE": -2.37, "rev-vdW-DF2": -2.61, "HSE06": -2.67}, {"member": "Br", "note": "The added atoms lie on the surface, and break none of its back bonds.", "r²SCAN+rVV10": -2.47, "RPBE": -1.95, "rev-vdW-DF2": -2.25, "HSE06": -2.27}, {"member": "I", "note": "The added atoms lie on the surface, and break none of its back bonds.", "r²SCAN+rVV10": -1.99, "RPBE": -1.42, "rev-vdW-DF2": -1.81, "HSE06": -1.76}], "agreement": {"margin": 0.03, "all methods": {"on_each_member's_sign": {"agree": 4, "disagree": 0}, "on_each_pair's_order": {"agree": 6, "disagree": 0}}, "RPBE against r²SCAN+rVV10": {"on_each_member's_sign": {"agree": 4, "disagree": 0}, "on_each_pair's_order": {"agree": 6, "disagree": 0}, "mean_difference": 0.513, "mean_absolute_difference_as_percent_of_the_mean_size": 16.8, "mean_absolute_difference_in_changes_between_members_as_percent_of_their_mean_size": 3.7}, "rev-vdW-DF2 against r²SCAN+rVV10": {"on_each_member's_sign": {"agree": 4, "disagree": 0}, "on_each_pair's_order": {"agree": 6, "disagree": 0}, "mean_difference": 0.228, "mean_absolute_difference_as_percent_of_the_mean_size": 7.5, "mean_absolute_difference_in_changes_between_members_as_percent_of_their_mean_size": 3.4}, "HSE06 against r²SCAN+rVV10": {"on_each_member's_sign": {"agree": 4, "disagree": 0}, "on_each_pair's_order": {"agree": 6, "disagree": 0}, "mean_difference": 0.172, "mean_absolute_difference_as_percent_of_the_mean_size": 5.7, "mean_absolute_difference_in_changes_between_members_as_percent_of_their_mean_size": 5.0}}}, {"quantity": "the rise of the vacuum level over the slab's inside, in eV", "methods_and_checks": ["r²SCAN+rVV10, on the lowest structures that a search on learned potentials and DFT's relaxations found. A mean or a change counts from the starting surface. RPBE, rev-vdW-DF2 and HSE06 are single points on the r²SCAN+rVV10 structures and lattice, and of those only rev-vdW-DF2 has dispersion. The cell keeps the untreated lattice, so a modified layer can be strained. Energies have no zero-point, thermal or spin–orbit terms, and none is a barrier. Against measurements, r²SCAN+rVV10 overbound atoms on metals by a mean 12% of their bonds (28% for halogens), where RPBE erred by 5%, and its shifts of levels were off by 38%. Both missed our marks. No binding energy was checked on a semiconductor."], "members": [{"member": "F", "r²SCAN+rVV10": 0.9, "RPBE": 0.89, "rev-vdW-DF2": 0.93, "HSE06": 1.0}, {"member": "Cl", "r²SCAN+rVV10": 0.56, "RPBE": 0.58, "rev-vdW-DF2": 0.59, "HSE06": 0.65}, {"member": "Br", "r²SCAN+rVV10": 0.4, "RPBE": 0.38, "rev-vdW-DF2": 0.41, "HSE06": 0.47}, {"member": "I", "r²SCAN+rVV10": 0.13, "RPBE": 0.12, "rev-vdW-DF2": 0.14, "HSE06": 0.2}], "agreement": {"margin": 0.03, "all methods": {"on_each_member's_sign": {"agree": 4, "disagree": 0}, "on_each_pair's_order": {"agree": 6, "disagree": 0}}, "RPBE against r²SCAN+rVV10": {"on_each_member's_sign": {"agree": 4, "disagree": 0}, "on_each_pair's_order": {"agree": 6, "disagree": 0}, "mean_difference": -0.005, "mean_absolute_difference_as_percent_of_the_mean_size": 3.0, "mean_absolute_difference_in_changes_between_members_as_percent_of_their_mean_size": 4.9}, "rev-vdW-DF2 against r²SCAN+rVV10": {"on_each_member's_sign": {"agree": 4, "disagree": 0}, "on_each_pair's_order": {"agree": 6, "disagree": 0}, "mean_difference": 0.02, "mean_absolute_difference_as_percent_of_the_mean_size": 4.0, "mean_absolute_difference_in_changes_between_members_as_percent_of_their_mean_size": 3.2}, "HSE06 against r²SCAN+rVV10": {"on_each_member's_sign": {"agree": 4, "disagree": 0}, "on_each_pair's_order": {"agree": 6, "disagree": 0}, "mean_difference": 0.0825, "mean_absolute_difference_as_percent_of_the_mean_size": 16.6, "mean_absolute_difference_in_changes_between_members_as_percent_of_their_mean_size": 4.5}}}, {"quantity": "the energy to take off SiX(g), in eV", "methods_and_checks": ["r²SCAN+rVV10. Each value is one local removal from the lowest structure that a search found, with ligands from within 5 Å. What stays behind was only relaxed, so a value is an upper bound, and can jump by several eV between members with the atom that was within reach and how well its hole heals. All the methods share those structures, so their agreement doesn't make such a jump a trend in etching. None has been checked against a measurement. RPBE, rev-vdW-DF2 and HSE06 are single points on the r²SCAN+rVV10 structures and lattice, and of those only rev-vdW-DF2 has dispersion. The cell keeps the untreated lattice, so a modified layer can be strained. Energies have no zero-point, thermal or spin–orbit terms, and none is a barrier."], "members": [{"member": "F", "note": "Bonds cut: 3 Si–Si and 1 Si–F. It had none of its 1 ligand, and took 1 from other atoms.", "r²SCAN+rVV10": 5.9, "RPBE": 4.95, "rev-vdW-DF2": 5.33, "HSE06": 5.74}, {"member": "Cl", "note": "Bonds cut: 3 Si–Si and 1 Si–Cl. It had none of its 1 ligand, and took 1 from other atoms.", "r²SCAN+rVV10": 6.04, "RPBE": 4.92, "rev-vdW-DF2": 5.52, "HSE06": 5.77}, {"member": "Br", "note": "Bonds cut: 3 Si–Si and 1 Si–Br. It had none of its 1 ligand, and took 1 from other atoms.", "r²SCAN+rVV10": 6.03, "RPBE": 4.79, "rev-vdW-DF2": 5.5, "HSE06": 5.71}, {"member": "I", "note": "Bonds cut: 3 Si–Si. It had 1 of its 1 ligand already.", "r²SCAN+rVV10": 5.68, "RPBE": 4.41, "rev-vdW-DF2": 5.21, "HSE06": 5.47}], "agreement": {"margin": 0.03, "all methods": {"on_each_member's_sign": {"agree": 4, "disagree": 0}, "on_each_pair's_order": {"agree": 3, "disagree": 1, "too_close_to_tell": 2}}, "RPBE against r²SCAN+rVV10": {"on_each_member's_sign": {"agree": 4, "disagree": 0}, "on_each_pair's_order": {"agree": 3, "disagree": 1, "too_close_to_tell": 2}, "mean_difference": -1.15, "mean_absolute_difference_as_percent_of_the_mean_size": 19.4, "mean_absolute_difference_in_changes_between_members_as_percent_of_their_mean_size": 89.3}, "rev-vdW-DF2 against r²SCAN+rVV10": {"on_each_member's_sign": {"agree": 4, "disagree": 0}, "on_each_pair's_order": {"agree": 5, "disagree": 0, "too_close_to_tell": 1}, "mean_difference": -0.523, "mean_absolute_difference_as_percent_of_the_mean_size": 8.8, "mean_absolute_difference_in_changes_between_members_as_percent_of_their_mean_size": 25.6}, "HSE06 against r²SCAN+rVV10": {"on_each_member's_sign": {"agree": 4, "disagree": 0}, "on_each_pair's_order": {"agree": 3, "disagree": 0, "too_close_to_tell": 3}, "mean_difference": -0.24, "mean_absolute_difference_as_percent_of_the_mean_size": 4.1, "mean_absolute_difference_in_changes_between_members_as_percent_of_their_mean_size": 44.6}}}, {"quantity": "the energy to take off SiX₂(g), in eV", "methods_and_checks": ["r²SCAN+rVV10. Each value is one local removal from the lowest structure that a search found, with ligands from within 5 Å. What stays behind was only relaxed, so a value is an upper bound, and can jump by several eV between members with the atom that was within reach and how well its hole heals. All the methods share those structures, so their agreement doesn't make such a jump a trend in etching. None has been checked against a measurement. RPBE, rev-vdW-DF2 and HSE06 are single points on the r²SCAN+rVV10 structures and lattice, and of those only rev-vdW-DF2 has dispersion. The cell keeps the untreated lattice, so a modified layer can be strained. Energies have no zero-point, thermal or spin–orbit terms, and none is a barrier."], "members": [{"member": "F", "note": "Bonds cut: 3 Si–Si and 1 Si–F. It had 1 of its 2 ligands, and took 1 from other atoms.", "r²SCAN+rVV10": 4.79, "RPBE": 3.66, "rev-vdW-DF2": 4.03, "HSE06": 4.6}, {"member": "Cl", "note": "Bonds cut: 3 Si–Si and 1 Si–Cl. It had 1 of its 2 ligands, and took 1 from other atoms.", "r²SCAN+rVV10": 5.45, "RPBE": 4.0, "rev-vdW-DF2": 4.73, "HSE06": 5.1}, {"member": "Br", "note": "Bonds cut: 3 Si–Si and 1 Si–Br. It had 1 of its 2 ligands, and took 1 from other atoms.", "r²SCAN+rVV10": 5.51, "RPBE": 3.88, "rev-vdW-DF2": 4.78, "HSE06": 5.09}, {"member": "I", "note": "Bonds cut: 3 Si–Si and 1 Si–I. It had 1 of its 2 ligands, and took 1 from other atoms.", "r²SCAN+rVV10": 5.45, "RPBE": 3.57, "rev-vdW-DF2": 4.74, "HSE06": 4.94}], "agreement": {"margin": 0.03, "all methods": {"on_each_member's_sign": {"agree": 4, "disagree": 0}, "on_each_pair's_order": {"agree": 3, "disagree": 2, "too_close_to_tell": 1}}, "RPBE against r²SCAN+rVV10": {"on_each_member's_sign": {"agree": 4, "disagree": 0}, "on_each_pair's_order": {"agree": 3, "disagree": 2, "too_close_to_tell": 1}, "mean_difference": -1.52, "mean_absolute_difference_as_percent_of_the_mean_size": 28.7, "mean_absolute_difference_in_changes_between_members_as_percent_of_their_mean_size": 112.5}, "rev-vdW-DF2 against r²SCAN+rVV10": {"on_each_member's_sign": {"agree": 4, "disagree": 0}, "on_each_pair's_order": {"agree": 5, "disagree": 0, "too_close_to_tell": 1}, "mean_difference": -0.73, "mean_absolute_difference_as_percent_of_the_mean_size": 13.8, "mean_absolute_difference_in_changes_between_members_as_percent_of_their_mean_size": 7.4}, "HSE06 against r²SCAN+rVV10": {"on_each_member's_sign": {"agree": 4, "disagree": 0}, "on_each_pair's_order": {"agree": 4, "disagree": 0, "too_close_to_tell": 2}, "mean_difference": -0.368, "mean_absolute_difference_as_percent_of_the_mean_size": 6.9, "mean_absolute_difference_in_changes_between_members_as_percent_of_their_mean_size": 47.7}}}, {"quantity": "the energy to take off SiX₄(g), in eV", "methods_and_checks": ["r²SCAN+rVV10. Each value is one local removal from the lowest structure that a search found, with ligands from within 5 Å. What stays behind was only relaxed, so a value is an upper bound, and can jump by several eV between members with the atom that was within reach and how well its hole heals. All the methods share those structures, so their agreement doesn't make such a jump a trend in etching. None has been checked against a measurement. RPBE, rev-vdW-DF2 and HSE06 are single points on the r²SCAN+rVV10 structures and lattice, and of those only rev-vdW-DF2 has dispersion. The cell keeps the untreated lattice, so a modified layer can be strained. Energies have no zero-point, thermal or spin–orbit terms, and none is a barrier."], "members": [{"member": "F", "note": "Bonds cut: 3 Si–Si and 3 Si–F. It had 1 of its 4 ligands, and took 3 from other atoms.", "r²SCAN+rVV10": 4.21, "RPBE": 3.4, "rev-vdW-DF2": 3.78, "HSE06": 4.18}, {"member": "Cl", "note": "Bonds cut: 3 Si–Si and 3 Si–Cl. It had 1 of its 4 ligands, and took 3 from other atoms. With the rest in its lowest known form it would be 5.76 eV in r²SCAN+rVV10.", "r²SCAN+rVV10": 5.87, "RPBE": 4.38, "rev-vdW-DF2": 5.34, "HSE06": 5.45}, {"member": "Br", "note": "Bonds cut: 3 Si–Si and 3 Si–Br. It had 1 of its 4 ligands, and took 3 from other atoms. With the rest in its lowest known form it would be 6.23 eV in r²SCAN+rVV10.", "r²SCAN+rVV10": 6.38, "RPBE": 4.62, "rev-vdW-DF2": 5.83, "HSE06": 5.78}, {"member": "I", "note": "Bonds cut: 3 Si–Si and 3 Si–I. It had 1 of its 4 ligands, and took 3 from other atoms.", "r²SCAN+rVV10": 6.58, "RPBE": 4.32, "rev-vdW-DF2": 5.97, "HSE06": 5.78}], "agreement": {"margin": 0.03, "all methods": {"on_each_member's_sign": {"agree": 4, "disagree": 0}, "on_each_pair's_order": {"agree": 4, "disagree": 2}}, "RPBE against r²SCAN+rVV10": {"on_each_member's_sign": {"agree": 4, "disagree": 0}, "on_each_pair's_order": {"agree": 4, "disagree": 2}, "mean_difference": -1.58, "mean_absolute_difference_as_percent_of_the_mean_size": 27.4, "mean_absolute_difference_in_changes_between_members_as_percent_of_their_mean_size": 60.6}, "rev-vdW-DF2 against r²SCAN+rVV10": {"on_each_member's_sign": {"agree": 4, "disagree": 0}, "on_each_pair's_order": {"agree": 6, "disagree": 0}, "mean_difference": -0.53, "mean_absolute_difference_as_percent_of_the_mean_size": 9.2, "mean_absolute_difference_in_changes_between_members_as_percent_of_their_mean_size": 7.3}, "HSE06 against r²SCAN+rVV10": {"on_each_member's_sign": {"agree": 4, "disagree": 0}, "on_each_pair's_order": {"agree": 5, "disagree": 0, "too_close_to_tell": 1}, "mean_difference": -0.462, "mean_absolute_difference_as_percent_of_the_mean_size": 8.0, "mean_absolute_difference_in_changes_between_members_as_percent_of_their_mean_size": 32.7}}}]}